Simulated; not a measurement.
{"formula": "La3Zn2Ga9", "space_group": "Immm", "property": "orbital make-up of the electronic states", "method": {"name": "r²SCAN, with Löwdin's projections of the states", "program": "our DFT code", "known_error": "In our tests on 61 crystals, our DFT code and VASP agreed within 0.05 eV on a centre and 1 point on a share nine times in ten, but another choice of orbitals often changes a share by 10 to 60% of itself, and typically moves a centre by 0.1 eV, or by 0.3 for an early metal's d and 0.7 for a metal's p."}, "notes": ["Our DFT code projects the states on free atoms' orbitals, made orthogonal by Löwdin's method, and our own script averages over energy, so counts and shares are approximate.", "A shell's centre is the mean energy of the middle 80% of its filled states, over all its element's atoms, and its marks are the means around their 10% and 90% points. Its count includes its share of the bonds, so a formally empty shell has one too.", "In our tests against measurement (in arXiv:1505.05245 and arXiv:2007.11150), r²SCAN put the d states of Zn and Cd 1.6 to 3.2 eV too high.", "Energies are from the Fermi level, and states are counted down to −12 eV, or −17 for La 5d, Zn 3d, Ga 4s and Ga 4p. A shell may have gaps between its marks, so its centre is a mean and needn't be a level. Weight in a distant band can pull a mark far out, and the centre too.", "Densities of states are of both spins, and are converged to about 5%, except beside narrow peaks and in dips. Those at the Fermi level are averaged over about 0.1 eV, so beside a steep edge they take in its tail.", "The rest of the states lies in shells that aren't named, such as most elements' outer s, or in no orbital, as between the atoms. Most metals' empty p shells aren't projected on, so their neighbours' counts and shares take in part of that weight.", "The d shell of La is wide enough to take in part of the neighbours' states, so its weight in the filled states and at the Fermi level can be too high.", "The f shell of La is empty in the free atom, so its count is mixed in from other states, and its weight in the filled states and at the Fermi level depends much on the projection."], "structure": {"cell": {"a": 4.341, "b": 10.046, "c": 12.959}, "sites": [["La", "2a", 0, 0, 0], ["La", "4i", 0, 0, 0.3204], ["Zn", "4h", 0, 0.2237, 0.5], ["Ga", "2d", 0.5, 0, 0.5], ["Ga", "8l", 0, 0.272, 0.1413], ["Ga", "8l", 0, 0.3699, 0.3362]], "relaxed_in": "r²SCAN", "starting_structure": "a calculated one from the Alexandria database"}, "values": {"filled_shells": {"La 5d": {"electrons_per_atom": 2.4, "centre_eV": -2.44, "lower_mark_eV": -7.2, "upper_mark_eV": -0.3}, "La 4f": {"electrons_per_atom": 0.2, "centre_eV": -1.69, "lower_mark_eV": -5.0, "upper_mark_eV": -0.2}, "Zn 3d": {"electrons_per_atom": 9.9, "centre_eV": -7.62, "lower_mark_eV": -7.9, "upper_mark_eV": -7.3}, "Ga 4s": {"electrons_per_atom": 1.1, "centre_eV": -6.49, "lower_mark_eV": -9.4, "upper_mark_eV": -2.3}, "Ga 4p": {"electrons_per_atom": 2.1, "centre_eV": -3.22, "lower_mark_eV": -7.7, "upper_mark_eV": -0.9}}, "states_at_the_fermi_level_per_eV_per_atom": 0.31, "mean_states_per_eV_per_atom_in_ranges_from_the_fermi_level": {"−1.5 to 0 eV": 0.41, "−0.3 to 0 eV": 0.39, "0 to 0.3 eV": 0.24, "0 to 1.5 eV": 0.45}, "shares_at_the_fermi_level_percent": {"Ga 4p": 40, "La 5d": 36, "Ga 4s": 9, "La 4f": 6, "Zn 3d": 1, "the rest": 8}, "states_at_the_fermi_level_per_eV_per_atom_of_its_element": {"La 5d": 0.51, "La 4f": 0.09, "Zn 3d": 0.011, "Ga 4s": 0.042, "Ga 4p": 0.19}}, "ground_state": {"method": "r²SCAN", "program": "our DFT code", "energy_above_hull_meV_per_atom": 61, "magnetic_order": "none"}, "notes_on_the_results": {"notes": ["Within 1.5 eV of the Fermi level the density of states, per eV and atom and averaged over about 0.1 eV, is highest (0.79) at +1.45 eV. Within 1.5 eV of the Fermi level it is lowest (0.23) at +0.15 eV."]}, "run_times": {"this_property": ["Our DFT code, r²SCAN single point with density of states (14 atoms, 9×9×9 k-mesh, 17×17×17 k-mesh for the density of states): 1.9 min on 16 vCPUs (AMD EPYC)."]}}